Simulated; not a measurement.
{"series": "CHCHCC* → CHCHC* + C*, on the clean faces of conductors", "what_changes": "the face", "about": "These values are gathered from the members' own records, and the series may have further members that aren't given here. A pair of members is compared in the methods that have both. The methods disagree on it if two put it in opposite orders, each by more than any stated margin, and it's otherwise too close to tell if one is within that margin. Signs are counted likewise. A percentage is null where the mean size is within the margin. Agreement between methods doesn't show that they're right.", "quantities": [{"quantity": "the reaction's energy, in eV", "methods_and_checks": ["Plane-wave PAW DFT. rev-vdW-DF2 made the structures and vibrations, from starts that learned potentials proposed, and r²SCAN+rVV10, optB88-vdW and RPBE are single points on those structures. optB88-vdW is close kin to rev-vdW-DF2, so their agreement shows little, and RPBE has no dispersion, so it binds large fragments too weakly. A star marks what is adsorbed. Each fragment is alone in its cell on a clean face, where a film that grows is crowded and rough. Energies are electronic, with no zero-point energy unless they say so. Against 9 binding energies of H, O and small molecules on Ru, Rh and Ir, derived from measurements, the mean absolute error was 0.33 eV (29% of the mean size) in rev-vdW-DF2, 0.49 (43%) in r²SCAN+rVV10, 0.33 (29%) in optB88-vdW and 0.29 (25%) in RPBE. In rev-vdW-DF2, all of them were too strong. RPBE's error is mostly that of NH₃ and two alkanes, which it binds too weakly or not at all. In rev-vdW-DF2, 7 differences between them of over 0.2 eV (0.61 on average) were 25% off, and 100% had the right sign. So rev-vdW-DF2 missed our pass mark (0.2 eV and 25%, with differences under 50% off and 85% right in sign). Trends between faces are barely tested. No measured case had a halogen, a precursor or a large ligand, or was on Mo or a compound."], "members": [{"member": "Al₃Ti(110)", "rev-vdW-DF2": 0.48, "r²SCAN+rVV10": 0.44, "optB88-vdW": 0.39, "RPBE": 0.71}, {"member": "β-Mo₂N(001)", "rev-vdW-DF2": -0.28, "r²SCAN+rVV10": -0.17, "optB88-vdW": -0.25, "RPBE": -0.31}], "agreement": {"margin": 0.05, "all methods but RPBE": {"on_each_member's_sign": {"agree": 2, "disagree": 0}, "on_each_pair's_order": {"agree": 1, "disagree": 0}}, "all methods": {"on_each_member's_sign": {"agree": 2, "disagree": 0}, "on_each_pair's_order": {"agree": 1, "disagree": 0}}, "r²SCAN+rVV10 against rev-vdW-DF2": {"on_each_member's_sign": {"agree": 2, "disagree": 0}, "on_each_pair's_order": {"agree": 1, "disagree": 0}, "mean_difference": 0.035, "mean_absolute_difference_as_percent_of_the_mean_size": 19.7, "mean_absolute_difference_in_changes_between_members_as_percent_of_their_mean_size": 19.7}, "optB88-vdW against rev-vdW-DF2": {"on_each_member's_sign": {"agree": 2, "disagree": 0}, "on_each_pair's_order": {"agree": 1, "disagree": 0}, "mean_difference": -0.03, "mean_absolute_difference_as_percent_of_the_mean_size": 15.8, "mean_absolute_difference_in_changes_between_members_as_percent_of_their_mean_size": 15.8}, "RPBE against rev-vdW-DF2": {"on_each_member's_sign": {"agree": 2, "disagree": 0}, "on_each_pair's_order": {"agree": 1, "disagree": 0}, "mean_difference": 0.1, "mean_absolute_difference_as_percent_of_the_mean_size": 34.2, "mean_absolute_difference_in_changes_between_members_as_percent_of_their_mean_size": 34.2}}}, {"quantity": "the barrier, as the rise from the reactants to the highest of them, the top and the products, in eV", "methods_and_checks": ["Plane-wave PAW DFT. rev-vdW-DF2 made the structures and vibrations, from starts that learned potentials proposed, and r²SCAN+rVV10, optB88-vdW and RPBE are single points on those structures. optB88-vdW is close kin to rev-vdW-DF2, so their agreement shows little, and RPBE has no dispersion, so it binds large fragments too weakly. A star marks what is adsorbed. Each fragment is alone in its cell on a clean face, where a film that grows is crowded and rough. Energies are electronic, with no zero-point energy unless they say so. Against 15 barriers of small molecules on Ru, Rh, Ir and NiAl, derived from measurements (three are those of functionals that match molecular beams, one of them RPBE), the mean absolute error was 0.41 eV (46% of the mean size) in rev-vdW-DF2, 0.50 (55%) in r²SCAN+rVV10, 0.35 (39%) in optB88-vdW and 0.16 (18%) in RPBE. On average rev-vdW-DF2 put the 7 from the gas 0.56 eV (77%) too low, the 5 splittings on the surface 0.29 eV (31%) too low and the 3 recombinations 0.28 eV (22%) too high. In rev-vdW-DF2, 29 differences between them of over 0.2 eV (0.87 on average) were 58% off, and 86% had the right sign. So rev-vdW-DF2 missed our pass mark (0.2 eV and 25%, with differences under 50% off and 85% right in sign). RPBE met it. Trends between faces are barely tested. No measured case had a halogen, a precursor or a large ligand, or was on Mo or a silicide."], "members": [{"member": "Al₃Ti(110)", "rev-vdW-DF2": 1.31, "r²SCAN+rVV10": 1.41, "optB88-vdW": 1.29, "RPBE": 1.63}, {"member": "β-Mo₂N(001)", "rev-vdW-DF2": 1.24, "r²SCAN+rVV10": 1.29, "optB88-vdW": 1.32, "RPBE": 1.32}], "agreement": {"margin": 0.05, "all methods but RPBE": {"on_each_member's_sign": {"agree": 2, "disagree": 0}, "on_each_pair's_order": {"agree": 0, "disagree": 0, "too_close_to_tell": 1}}, "all methods": {"on_each_member's_sign": {"agree": 2, "disagree": 0}, "on_each_pair's_order": {"agree": 0, "disagree": 0, "too_close_to_tell": 1}}, "r²SCAN+rVV10 against rev-vdW-DF2": {"on_each_member's_sign": {"agree": 2, "disagree": 0}, "on_each_pair's_order": {"agree": 1, "disagree": 0}, "mean_difference": 0.075, "mean_absolute_difference_as_percent_of_the_mean_size": 5.9, "mean_absolute_difference_in_changes_between_members_as_percent_of_their_mean_size": 71.4}, "optB88-vdW against rev-vdW-DF2": {"on_each_member's_sign": {"agree": 2, "disagree": 0}, "on_each_pair's_order": {"agree": 0, "disagree": 0, "too_close_to_tell": 1}, "mean_difference": 0.03, "mean_absolute_difference_as_percent_of_the_mean_size": 3.9, "mean_absolute_difference_in_changes_between_members_as_percent_of_their_mean_size": 142.9}, "RPBE against rev-vdW-DF2": {"on_each_member's_sign": {"agree": 2, "disagree": 0}, "on_each_pair's_order": {"agree": 1, "disagree": 0}, "mean_difference": 0.2, "mean_absolute_difference_as_percent_of_the_mean_size": 15.7, "mean_absolute_difference_in_changes_between_members_as_percent_of_their_mean_size": 342.9}}}]}